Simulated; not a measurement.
{"formula": "SbAsO3", "space_group": "P2_1/c", "property": "point defect", "of": {"defect": "As vacancy"}, "method": {"name": "r²SCAN+rVV10 supercell at one k-point, searched from several starting structures in PBEsol, corrected for its size, and set against HSE06's band edges", "program": "VASP 6.6.1, with our DFT code for the band edges and the permittivity, and pydefect 0.10.1 for the correction", "known_error": "This sort of defect wasn't checked systematically, but donors' levels deeper than 0.1 eV were 0.4 eV from measured ones on average, and anion vacancies' 0.6 eV; formation energies were 0.5 eV off for Schottky and Frenkel pairs, nearly all in halides, and a like calculation of neutral oxygen vacancies was 0.8 eV off."}, "notes": ["Charges from +1 to −3 were calculated, in a supercell of 80 atoms whose images lie 10.2 Å apart. There, at one mean-value k-point, away from Γ, VASP relaxed 34 defect structures with PBEsol, and then, with r²SCAN+rVV10, the best at each charge that the defect held. A relaxation stops, often at its first step in the second functional, once it is predicted to gain under 4 meV more in the first or 8 meV in the second, and that gain is counted. One that runs out of steps may have up to 50 meV left. The size correction (after Kumagai and Oba) uses a static permittivity of 7.3 to 11.3 by axis.", "Only the nearest neighbours are listed, so longer bonds may be left out.", "The remaining notes are on the crystal's structure and ground state.", "The gap in r²SCAN+rVV10 is typically 20 to 30% too narrow, by our tests."], "caution": "Some of these results are doubtful; see the notes after them.", "values": {"stable_charges": null, "transition_levels": null, "formation_energy_with_fermi_level_at_valence_band_top_eV": null, "formation_energy_with_fermi_level_in_mid_gap_eV": null}, "structure": {"cell": {"a": 4.553, "b": 13, "c": 6.735, "beta": 127.26}, "sites": [["Sb", "4e", 0.1846, 0.1444, 0.1772], ["As", "4e", 0.2801, 0.094, 0.7442], ["O", "4e", 0.0162, 0.5935, 0.6658], ["O", "4e", 0.1369, 0.2102, 0.5687], ["O", "4e", 0.3452, 0.6396, 0.4526]], "relaxed_in": "r²SCAN+rVV10", "starting_structure": "a measured one from the Crystallography Open Database"}, "ground_state": {"method": "r²SCAN+rVV10", "program": "our DFT code", "energy_above_hull_meV_per_atom": 0, "magnetic_order": "none"}, "notes_on_the_results": {"notes": ["The band edges are HSE06's, by our DFT code, 4.5 eV apart. Aligned by the mean electrostatic potential, HSE06's valence-band top lies 0.44 eV below r²SCAN+rVV10's, and its conduction-band bottom 0.31 eV above r²SCAN+rVV10's, whose gap is 3.76 eV with the supercell's settings. These values leave out spin–orbit coupling, which narrows the ground state's gap by 0.03 eV. Unless it is said below, a deep level stays put while those edges move, so its depth changes by that edge's shift.", "The defect's levels aren't settled, since at a charge of −1 a run didn't finish or didn't settle.", "The study goes on without counting those runs of the defect, so none of the numbers below is settled. As the Fermi level rises through the gap, the defect's charge goes from +1 to −1, then −3. (+1/−1) isn't settled: at a charge of 0, its hole might trap itself in so polar a crystal, and no distortion that would trap it was calculated. Whatever that state's energy, the charges +1 and −1 cross 1.40 eV above the valence-band top and 3.10 eV below the conduction-band bottom, so the acceptor level is at least that deep. The charge of +1 may not be stable at all, since the state at a charge of 0 may lie lower. (−1/−3) lies 2.94 eV above the valence-band top and 1.55 eV below the conduction-band bottom. It takes more than one electron at once (negative U), and there the charge −2 lies 0.57 eV higher with its hole self-trapped (and its self-interaction taken out).", "At a charge of −3, its 3 nearest O (at first 1.79 Å away) move by up to 0.4 Å outwards. At a charge of −1, one O atom nearby moves 2.6 Å towards the site, and then has 1 As at 1.66 Å. At a charge of +1, one O atom nearby moves 2.6 Å, and then has 2 As at 1.74 to 1.82 Å, while one other O atom moves 1.8 Å.", "Formation energy, not settled: 2.41 eV with the Fermi level in mid-gap (1.85 eV at the valence-band top and −2.95 eV at the conduction-band bottom), under the conditions of growth that favour the defect most, with a chemical potential, counted from the element at 0 K, of −0.22 eV for As, in equilibrium with solid As₂O₃ from the Materials Project and solid SbO₂ from the Materials Project. Under the conditions that favour it least, it costs 0.22 eV more. Where the energy is below zero, the defect would form until it had moved the Fermi level.", "At a charge of −1 at least one starting structure didn't settle, or rearranged the whole cell, and is left out. At a charge of −1 or above, the vacancy's holes can bond the anions around it in many ways. So further starting structures brought those anions together, or moved one towards the empty site. The most promising new structures, if any, were also relaxed in r²SCAN+rVV10, and count where it finds them clearly lower. A still lower one isn't ruled out.", "These further numbers aren't settled. A state at a charge of 0 isn't counted, since this method can't put a further, loosely held hole on the same footing as the trapped first one. If it is counted, then by r²SCAN+rVV10's own states, at +1, 0, −1, −2 and −3, without the trapped one, the metastable (0/−1) lies 1.02 eV above the valence-band top. The distortion that traps the hole costs 0.93 eV, so that its light would peak at 1.19 eV."]}, "run_times": {"this_property": ["Our DFT code, r²SCAN single point (20 atoms, 30 k-points): 13 s on 4 vCPUs (AMD EPYC).", "Our DFT code, r²SCAN single point (20 atoms, 112 k-points): 9 s on 16 vCPUs (AMD EPYC).", "Our DFT code, r²SCAN single point with band energies, 2 runs (20 atoms, 30 k-points): 9 s (bands at 48 k-points) and 10 s (bands at 83 k-points) on 16 vCPUs (AMD EPYC).", "Our DFT code, r²SCAN single point with band energies, 2 runs (20 atoms): 17 s (30 k-points, bands at 20 k-points) and 18 s (72 k-points, bands at 4 k-points) on 4 vCPUs (AMD EPYC).", "Our DFT code, HSE06 single point with band energies (20 atoms, 16 k-points, bands at 3 k-points): 73 s on 16 vCPUs (AMD EPYC).", "Our DFT code, r²SCAN DFPT Γ-point phonons, permittivity and Born charges with their ground state (20 atoms, 30 k-points, further k-points of its own for the field's response): 62 s on 16 vCPUs (AMD EPYC).", "pydefect, finite-size charge corrections, 40 runs: 2 to 4 s each on 4 vCPUs, summing to 1.9 min.", "Its runs, timed or not, include those on the perfect crystal, and any on an element, but not those behind its hull of competing phases."]}}